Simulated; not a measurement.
{"material": "amorphous Ti₀.₉Ta₀.₁O₂.₀₅ on 4H-SiC", "family": "amorphous insulators on GaN and silicon carbide", "design": {"channel": "4H-SiC", "host": "Ti", "guest": "Ta", "share": 0.1, "nitrogen": 0}, "what": "one cell of amorphous Ti₀.₉Ta₀.₁O₂.₀₅", "formula": "Ta4Ti31O72", "method": "Quenched from the melt with the learned potential PET-MAD, which also gave the vibrations, and relaxed with its cell in r²SCAN (our DFT code). The gap with vibrations is from one snapshot, so its difference from the gap at rest is noisy. A gap is at Γ. It passes over one filled level for every 20 anions, and up to as many empty ones that are spread over fewer than ten atoms. The number of empty levels that are passed over is 0 in r²SCAN, 0 in HSE06, and in dielectric-dependent PBE0 0 at rest and 3 in the snapshot. So those four gaps may not all end on the same level. With no empty level passed over in each, and the same filled ones, the gaps would be 3.57, 4.79, 5.48 and 4.83 eV. Our DFT code is version 0.2.0, and VASP is version 6.6.1, in our patched build r10. PET-MAD gives forces in two ways, as the gradient of its energy and by a quicker direct prediction, which needn't agree with it. This cell was quenched with the gradient, and the glasses in the method's own check against measurements with the direct forces. The optical permittivity is from r²SCAN in VASP.", "check_against_measurements": {"summary": "Barriers for holes were compared with 18 photoemission values from three groups, mostly of simple oxides on GaN. A change of insulator within one group's values was 0.63 eV off, against 1.03 eV for predicting no change, but among the metal oxides alone it was hardly better than predicting no change. Barriers for electrons failed the same check (1.6 eV off, no better than no change), and oxynitrides, the interface's own dipole and the other properties are unchecked.", "properties": {"barrier for holes": {"bar": "missed, with an error in a change of 0.63 eV, where 0.5 was allowed and predicting no change gives 1.03", "least_change_taken_as_resolved": "0.65 eV"}}, "failed": {"barrier for electrons": "an error in a change of 1.63 eV, against a bar of 0.50 and 1.60 for predicting no change"}}, "known_limit": "Against 12 measured cases on GaN and SiC, ten of this method's conduction edges were within about 0.8 eV, as often high as low. MgO's was about 3 eV too low, and that of an oxide of Al and Ti 1.5 eV too high. So a change in the barrier for electrons between insulators was no better than predicting none.", "caveats": ["By our own rule, a cell is partly crystallised if its cations' strongest Bragg peak is over half a perfect crystal's. Glassy ones have 0.15 to 0.4 of it, and some lie between.", "The hybrid's gaps of these glasses can miss those of real films by about 2 eV either way. Silica's is 9.9 eV against a measured 8.9 (Afanas'ev and Stesmans, 2000), and MgO's barriers on GaN are 2.3 eV for holes and 0.1 for electrons, against a measured 1.2 and 2.8 (Supardan and colleagues, 2019)."], "quench_ps": 14.4, "partly_crystallised": false, "density_g_cm3": 3.521, "optical_permittivity_zz": 4.127, "gap_ev": {"r2scan": 3.572, "hse06": 4.788, "dielectric_dependent_pbe0": 5.481, "dielectric_dependent_pbe0_with_vibrations": 5.18}, "cations": {"Ta": {"anions_around": 5.5, "median_bond_angstrom": 1.94}, "Ti": {"anions_around": 5.032, "median_bond_angstrom": 1.877}}, "largest_force_left_ev_angstrom": 0.043, "structure_from_learned_potential": {"lattice_angstrom": [[11.669, 0.0, 0.0], [0.0, 11.669, 0.0], [0.0, 0.0, 11.669]], "sites_fractional": [["O", 0.4116, 0.6107, 0.6017], ["Ti", 0.5555, 0.9707, 0.5017], ["O", 0.5751, 0.9084, 0.0218], ["O", 0.705, 0.2513, 0.5071], ["Ti", 0.002, 0.9074, 0.1837], ["Ti", 0.0541, 0.2925, 0.975], ["Ti", 0.8261, 0.4076, 0.2215], ["Ti", 0.6485, 0.2065, 0.1291], ["Ti", 0.8481, 0.6728, 0.2324], ["Ti", 0.4313, 0.9066, 0.7232], ["O", 0.783, 0.677, 0.3738], ["O", 0.98, 0.5166, 0.7632], ["O", 0.4517, 0.6345, 0.3813], ["O", 0.288, 0.8619, 0.3277], ["O", 0.8041, 0.542, 0.1378], ["O", 0.6833, 0.0165, 0.416], ["O", 0.1515, 0.6015, 0.9999], ["Ti", 0.6785, 0.4898, 0.0146], ["O", 0.918, 0.1848, 0.4437], ["O", 0.65, 0.5887, 0.527], ["O", 0.3523, 0.7672, 0.7637], ["O", 0.1041, 0.1962, 0.8341], ["O", 0.4897, 0.9966, 0.8302], ["Ti", 0.7791, 0.5344, 0.4459], ["O", 0.3201, 0.6729, 0.1774], ["O", 0.2677, 0.0805, 0.4253], ["O", 0.1475, 0.2805, 0.0928], ["O", 0.3506, 0.0614, 0.2186], ["O", 0.1431, 0.9589, 0.1404], ["O", 0.7645, 0.2029, 0.2687], ["O", 0.3828, 0.5339, 0.8445], ["O", 0.9081, 0.024, 0.2258], ["Ti", 0.0424, 0.5284, 0.9118], ["Ti", 0.2116, 0.9978, 0.2748], ["Ti", 0.4124, 0.4112, 0.9345], ["O", 0.9799, 0.7535, 0.2106], ["O", 0.5395, 0.8124, 0.6329], ["O", 0.7591, 0.5224, 0.8876], ["O", 0.9359, 0.921, 0.0231], ["Ti", 0.6553, 0.1648, 0.388], ["O", 0.081, 0.0565, 0.6232], ["Ti", 0.2413, 0.5548, 0.1156], ["O", 0.8392, 0.1624, 0.6804], ["O", 0.0997, 0.1515, 0.2841], ["O", 0.9261, 0.5278, 0.3188], ["O", 0.8632, 0.4318, 0.5453], ["O", 0.1395, 0.3998, 0.8828], ["Ti", 0.0765, 0.53, 0.3763], ["Ta", 0.2466, 0.0471, 0.5849], ["O", 0.107, 0.3752, 0.4023], ["O", 0.1963, 0.8609, 0.5633], ["Ti", 0.759, 0.0276, 0.7037], ["Ti", 0.0393, 0.4495, 0.639], ["O", 0.5637, 0.402, 0.9529], ["O", 0.4068, 0.984, 0.5821], ["Ti", 0.9275, 0.1635, 0.291], ["Ti", 0.8569, 0.0533, 0.9723], ["O", 0.5379, 0.17, 0.0257], ["Ti", 0.8079, 0.6605, 0.8366], ["O", 0.265, 0.1905, 0.649], ["O", 0.8269, 0.9215, 0.6154], ["Ti", 0.9104, 0.7934, 0.6126], ["Ti", 0.6365, 0.767, 0.0611], ["O", 0.2733, 0.9631, 0.7368], ["O", 0.7273, 0.4338, 0.3416], ["O", 0.9684, 0.4264, 0.0005], ["Ti", 0.1882, 0.8195, 0.7321], ["Ti", 0.2209, 0.3, 0.7632], ["O", 0.0778, 0.9229, 0.3403], ["O", 0.9872, 0.7691, 0.4824], ["Ta", 0.5256, 0.6884, 0.5212], ["O", 0.7291, 0.084, 0.0666], ["O", 0.6242, 0.0274, 0.6368], ["O", 0.0192, 0.8279, 0.721], ["Ti", 0.1309, 0.8016, 0.4289], ["Ti", 0.0036, 0.1355, 0.7263], ["O", 0.9371, 0.0119, 0.823], ["Ta", 0.1514, 0.3066, 0.2601], ["Ti", 0.8545, 0.2713, 0.5542], ["Ti", 0.5858, 0.0376, 0.95], ["O", 0.1455, 0.8492, 0.8894], ["O", 0.5954, 0.6136, 0.0484], ["O", 0.1671, 0.6622, 0.3716], ["O", 0.7193, 0.3491, 0.1067], ["Ti", 0.9986, 0.8524, 0.8846], ["O", 0.7592, 0.7729, 0.1509], ["O", 0.5148, 0.8328, 0.4215], ["Ti", 0.399, 0.1595, 0.3204], ["O", 0.5, 0.1148, 0.4413], ["O", 0.7181, 0.7576, 0.9094], ["O", 0.3486, 0.2971, 0.8467], ["O", 0.1746, 0.6602, 0.7251], ["Ta", 0.4093, 0.7558, 0.2831], ["O", 0.0512, 0.5543, 0.5286], ["O", 0.9511, 0.6959, 0.9047], ["O", 0.3421, 0.4477, 0.0682], ["O", 0.0033, 0.2878, 0.6495], ["O", 0.1514, 0.4796, 0.2222], ["O", 0.5259, 0.7863, 0.1873], ["O", 0.9319, 0.1831, 0.9866], ["Ti", 0.3211, 0.6121, 0.7291], ["O", 0.5478, 0.2054, 0.258], ["O", 0.3061, 0.2847, 0.2968], ["O", 0.9567, 0.3119, 0.2277], ["O", 0.8191, 0.6881, 0.6804], ["O", 0.7251, 0.035, 0.8613], ["O", 0.1991, 0.4276, 0.6735]]}, "structure_after_r2scan": {"lattice_angstrom": [[11.6, 0.186, -0.021], [0.186, 11.566, -0.229], [-0.021, -0.229, 11.817]], "sites_fractional": [["O", 0.4296, 0.6143, 0.6058], ["Ti", 0.5574, 0.9706, 0.5014], ["O", 0.5702, 0.9131, 0.0206], ["O", 0.6984, 0.2491, 0.51], ["Ti", 0.9998, 0.9003, 0.1825], ["Ti", 0.0555, 0.2913, 0.9723], ["Ti", 0.8208, 0.4048, 0.2242], ["Ti", 0.6458, 0.2083, 0.1354], ["Ti", 0.8409, 0.674, 0.234], ["Ti", 0.4365, 0.9237, 0.7202], ["O", 0.7778, 0.6824, 0.373], ["O", 0.9815, 0.5178, 0.7678], ["O", 0.4627, 0.6307, 0.3805], ["O", 0.2863, 0.8555, 0.3282], ["O", 0.7998, 0.5391, 0.1417], ["O", 0.6863, 0.013, 0.4192], ["O", 0.1508, 0.6023, 0.0079], ["Ti", 0.6815, 0.4881, 0.0109], ["O", 0.9185, 0.1799, 0.4457], ["O", 0.6636, 0.5943, 0.5306], ["O", 0.3697, 0.7857, 0.7715], ["O", 0.1055, 0.1962, 0.8315], ["O", 0.4895, 0.014, 0.8314], ["Ti", 0.79, 0.5366, 0.4448], ["O", 0.3234, 0.6584, 0.185], ["O", 0.2638, 0.0803, 0.4212], ["O", 0.1467, 0.2734, 0.0905], ["O", 0.3516, 0.0489, 0.2204], ["O", 0.1426, 0.9444, 0.1399], ["O", 0.7624, 0.2066, 0.2731], ["O", 0.3895, 0.5448, 0.8522], ["O", 0.9041, 0.0207, 0.2261], ["Ti", 0.0441, 0.5286, 0.917], ["Ti", 0.209, 0.9927, 0.2719], ["Ti", 0.4178, 0.4132, 0.9269], ["O", 0.9761, 0.7485, 0.2122], ["O", 0.5451, 0.8235, 0.6258], ["O", 0.7683, 0.5204, 0.8903], ["O", 0.9381, 0.9235, 0.0208], ["Ti", 0.653, 0.1613, 0.3899], ["O", 0.076, 0.0544, 0.6219], ["Ti", 0.2404, 0.5454, 0.1185], ["O", 0.834, 0.1567, 0.6803], ["O", 0.0985, 0.147, 0.2783], ["O", 0.9223, 0.5264, 0.321], ["O", 0.8615, 0.4255, 0.5457], ["O", 0.1433, 0.3992, 0.8861], ["Ti", 0.0729, 0.5299, 0.383], ["Ta", 0.2427, 0.0459, 0.5762], ["O", 0.1054, 0.3746, 0.4012], ["O", 0.1985, 0.8629, 0.56], ["Ti", 0.7501, 0.0285, 0.7066], ["Ti", 0.026, 0.4474, 0.6379], ["O", 0.5712, 0.3989, 0.9426], ["O", 0.4048, 0.9893, 0.5774], ["Ti", 0.9262, 0.1608, 0.2936], ["Ti", 0.8576, 0.0563, 0.9696], ["O", 0.5334, 0.1769, 0.0323], ["Ti", 0.8119, 0.6583, 0.838], ["O", 0.2595, 0.19, 0.6435], ["O", 0.8183, 0.9123, 0.6241], ["Ti", 0.9128, 0.7877, 0.6149], ["Ti", 0.6323, 0.7695, 0.0586], ["O", 0.2737, 0.9711, 0.732], ["O", 0.7266, 0.4361, 0.3466], ["O", 0.9702, 0.4289, 0.0017], ["Ti", 0.1943, 0.828, 0.7298], ["Ti", 0.2187, 0.3002, 0.7603], ["O", 0.0763, 0.922, 0.3374], ["O", 0.9848, 0.7768, 0.4801], ["Ta", 0.5342, 0.6905, 0.518], ["O", 0.7292, 0.086, 0.0677], ["O", 0.6149, 0.0359, 0.6399], ["O", 0.0253, 0.8259, 0.719], ["Ti", 0.1288, 0.8023, 0.4283], ["Ti", 0.9996, 0.1342, 0.728], ["O", 0.9397, 0.0106, 0.8252], ["Ta", 0.148, 0.3035, 0.2561], ["Ti", 0.8489, 0.2659, 0.5574], ["Ti", 0.5845, 0.0432, 0.9541], ["O", 0.1517, 0.8532, 0.8853], ["O", 0.5939, 0.6144, 0.0418], ["O", 0.1679, 0.6564, 0.3797], ["O", 0.7132, 0.3498, 0.11], ["Ti", 0.0029, 0.8537, 0.8823], ["O", 0.7537, 0.7752, 0.1505], ["O", 0.5159, 0.8332, 0.4185], ["Ti", 0.3973, 0.1532, 0.3198], ["O", 0.499, 0.114, 0.4408], ["O", 0.7174, 0.7581, 0.9092], ["O", 0.356, 0.3046, 0.8306], ["O", 0.1993, 0.6671, 0.7133], ["Ta", 0.4124, 0.7506, 0.2841], ["O", 0.0312, 0.5581, 0.5304], ["O", 0.9549, 0.6997, 0.9047], ["O", 0.3422, 0.4381, 0.0609], ["O", 0.9901, 0.2849, 0.6561], ["O", 0.148, 0.4745, 0.2219], ["O", 0.5189, 0.7879, 0.1826], ["O", 0.9299, 0.1879, 0.9829], ["Ti", 0.3482, 0.6329, 0.7371], ["O", 0.5453, 0.2, 0.2617], ["O", 0.3038, 0.2805, 0.2927], ["O", 0.9538, 0.3082, 0.2294], ["O", 0.827, 0.6836, 0.684], ["O", 0.724, 0.0377, 0.8633], ["O", 0.1812, 0.4169, 0.668]]}, "run_times": ["r²SCAN and HSE06 on the channel's crystal in our DFT code (8 atoms): 8 s on 16 vCPUs (Intel Xeon).", "melt and quench of the insulator on the channel with PET-MAD, 10 runs (287 atoms): 739 to 6,506 s each on 16 vCPUs (AMD EPYC, Intel Xeon).", "r²SCAN relaxation of the stack in our DFT code, 10 runs (383 atoms): 251 to 611 s each on 16 vCPUs (Intel Xeon).", "melt, quench and vibrations of the glass with PET-MAD, on its energy's gradient, 6 runs (107 atoms): 3,656 to 4,447 s each on 4 vCPUs (AMD EPYC).", "r²SCAN relaxation of the glass in our DFT code, 6 runs (107 atoms): 217 to 1,549 s each on 16 vCPUs (AMD EPYC, Intel Xeon).", "levels of the glass in our DFT code, once with HSE06 and twice with dielectric-dependent PBE0, 6 runs (107 atoms): 373 to 1,463 s each on 16 vCPUs (AMD EPYC, Intel Xeon)."]}